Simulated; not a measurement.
{"formula": "Ra3Sc2AmO9", "space_group": "P-3m1", "property": "electric field gradients and quadrupole couplings", "method": {"name": "r²SCAN", "program": "dft", "known_error": "In our tests on 74 crystals, none a known magnet or with a U, 83 quadrupole couplings lay typically 10% from the measured ones, but small ones can be far off, and in four salts with nearly degenerate d orbitals Fe's Mössbauer splittings were mostly 1.6 to 3 times too large."}, "notes": ["The gradients are for atoms at rest. Vzz is the tensor's principal value of largest size. A coupling is the size of eQVzz/h, for the isotope's tabulated quadrupole moment Q (Stone, IAEA, INDC(NDS)-0833, 2021). A site's number counts its element's sites in the structure's order.", "Spin–orbit coupling is left out, which can move the gradients at and beside Am. In our tests it moved some heavy elements' by next to nothing, and Bi's in Bi₂Se₃ by over half.", "We haven't compared a gradient at Ra1 and Ra2 with measurement, so the known error doesn't cover it.", "The remaining notes are on the crystal's structure and ground state.", "Nearly all the compounds of Am and Ra from which the hull is built are copies of like elements' compounds, so a missing competing phase is likelier than usual.", "A partly filled 5f shell has several states in r²SCAN, and a calculation can end in one that is up to 0.1 eV per atom above the lowest, with another gap and another ranking of the magnetic orders. In our tests against measurement, r²SCAN bound trivalent americium too weakly, by about 0.8 eV for each Am atom, and tetravalent by 0.4. So it can make americium divalent where it really isn't.", "r²SCAN puts the filled 5f levels of americium too high and the empty ones too low, so the real gap may be much wider than r²SCAN's, as it was by 1.5 to 2 eV in our tests of three dioxides.", "The ground state's two gaps alone don't show whether spin–orbit coupling has inverted the bands.", "r²SCAN can choose the wrong magnetic order, or give one to a crystal that really has none."], "caution": "The crystal's structure or ground state is in some doubt; see the notes after the results.", "values": {"sites": {"Ra1": {"Vzz_1e21_V_per_m2": 8.74, "asymmetry": 0.14}, "Ra2": {"Vzz_1e21_V_per_m2": -2.39, "asymmetry": 0.19}, "Sc": {"Vzz_1e21_V_per_m2": 0.85, "asymmetry": 0.32, "Vzz_axis": "at 32° to its shortest bond (to O)", "isotope": "45Sc", "quadrupole_coupling_size_MHz": 4.54, "highest_NQR_line_MHz": 0.962}, "Am": {"Vzz_1e21_V_per_m2": null}, "O1": {"Vzz_1e21_V_per_m2": 0.37, "asymmetry": 0.59, "isotope": "17O", "quadrupole_coupling_size_MHz": 0.227, "highest_NQR_line_MHz": 0.064}, "O2": {"Vzz_1e21_V_per_m2": 4.88, "asymmetry": 0.39, "isotope": "17O", "quadrupole_coupling_size_MHz": 3.02, "highest_NQR_line_MHz": 0.882}}}, "structure": {"cell": {"a": 5.993, "c": 7.382}, "sites": [["Ra", "1a", 0, 0, 0], ["Ra", "2d", "1/3", "2/3", 0.325], ["Sc", "2d", "1/3", "2/3", 0.8516], ["Am", "1b", 0, 0, 0.5], ["O", "3e", 0.5, 0, 0], ["O", "6i", 0.1634, 0.8366, 0.662]], "relaxed_in": "r²SCAN", "starting_structure": "a guess, made by putting other elements into another crystal's structure, with its cell estimated from like compounds, by learned potentials and a fit to DFT's volumes"}, "ground_state": {"method": "r²SCAN", "program": "dft", "energy_above_hull_meV_per_atom": 0, "magnetic_order": "ferromagnetic", "kind_of_order_is_decided_in_this_method": false}, "notes_on_the_results": {"notes": ["In 10²¹ V/m², Vzz comes out as −14.3 (asymmetry 0.58) at Am. That isn't given as a value, since the f shell may be partly filled, and this calculation can't be relied on for which of its orbitals are filled.", "The gradients are those of the magnetic state, whose order, uneven filling of the orbitals or slight distortion can give a site a gradient or an asymmetry that the structure's symmetry forbids. Where it makes a site's atoms differ, the largest is given. Vzz runs from +0.15 to +0.37 at O1 and from +4.54 to +4.88 at O2. An NQR line leaves out the hyperfine field of that order, which would split it.", "The remaining notes are on the crystal's structure and ground state.", "The ground state's moments on americium are the spins alone, without the orbital moments that spin–orbit coupling brings. The real moments on americium, and their order, may be quite different, or they may vanish.", "The magnetic order is undecided, since an order that lay near or below parallel spins in rougher runs has no final run on this structure.", "A distortion to a lower symmetry shifts atoms by up to 0.03 Å, which is averaged out in the structure that is given."]}, "run_times": {"this_property": ["r²SCAN single point with electric field gradients (30 atoms, 144 k-points, spin-polarised): 2.7 min on 16 vCPUs (Intel Xeon)."]}}